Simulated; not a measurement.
{"formula": "CaO", "space_group": "Fm-3m", "property": "Seebeck coefficient against doping and temperature", "of": {"carriers": "electrons"}, "method": {"name": "Boltzmann equation at a constant relaxation time, on r²SCAN's bands with spin–orbit coupling", "program": "The DFT code and BoltzTraP2 26.3.1", "known_error": "In our only tests with gaps over 1 eV in r²SCAN, on three oxides and TiCoSb, whose gaps reach 2.2 eV, it fell short of all 14 measured coefficients, typically by a third."}, "notes": ["BoltzTraP2 interpolated the bands from 141 k-points that symmetry leaves distinct, and misses further points near the edges by about 1 meV.", "Each mass is that of one parabolic band with as many electrons and the same conductivity or Seebeck coefficient.", "While one sign of carrier conducts, the coefficient depends on how the relaxation time changes with energy, and not on its length. The second set of values has scattering in proportion to the density of states, which in doped crystals missed measurements by more, nearly always falling short, and sometimes had the wrong sign.", "The highest power factor is sought among the dopings of 10¹⁷ to 10²¹ per cm³ that give the coefficient the carriers' own sign, and leave the Fermi level within 0.5 eV of the gap.", "Doping only moves the Fermi level in the static crystal's bands, which is crude at 10²¹ per cm³. Phonon drag and polarons are left out, and whether the crystal can be so doped or so heated isn't calculated.", "The remaining notes are on the crystal's structure and ground state.", "The gap in r²SCAN is typically 20 to 30% too narrow, by our tests."], "values": {"net_doping_per_cm3": [1e+18, 1e+19, 1e+20, 1e+21], "seebeck_coefficient_microvolt_per_K": {"300 K": [-531, -334, -152, -40], "600 K": [-621, -423, -231, -78], "900 K": [-674, -476, -281, -111]}, "seebeck_coefficient_with_scattering_by_density_of_states_microvolt_per_K": {"300 K": [-482, -287, -116, -25], "600 K": [-574, -377, -188, -52], "900 K": [-627, -429, -236, -77]}, "conductivity_over_relaxation_time_1e18_per_ohm_m_s": {"300 K": [0.049, 0.49, 4.9, 47], "600 K": [0.048, 0.48, 4.8, 46], "900 K": [0.048, 0.48, 4.8, 46]}, "fermi_level_above_the_conduction_band_bottom_eV": {"300 K": [-0.1, -0.03, 0.05, 0.26], "600 K": [-0.24, -0.12, 0.01, 0.26], "900 K": [-0.41, -0.23, -0.04, 0.24]}, "conductivity_mass_in_electron_masses": {"300 K": [0.57, 0.57, 0.58, 0.6], "600 K": [0.58, 0.58, 0.58, 0.61], "900 K": [0.59, 0.59, 0.59, 0.61]}, "seebeck_mass_in_electron_masses": {"300 K": [1.3, 1.3, 1.3, 1.3], "600 K": [1.3, 1.3, 1.3, 1.4], "900 K": [1.3, 1.3, 1.3, 1.4]}, "highest_power_factor_over_relaxation_time_1e10_W_per_m_K2_s": {"300 K": 11, "600 K": 32, "900 K": 58}, "doping_at_that_power_factor_per_cm3": {"300 K": 1e+20, "600 K": 4e+20, "900 K": 7e+20}, "seebeck_coefficient_at_that_power_factor_microvolt_per_K": {"300 K": -129, "600 K": -132, "900 K": -132}, "gap_of_these_bands_eV": 4.19}, "structure": {"cell": {"a": 4.795}, "sites": [["Ca", "4a", 0, 0, 0], ["O", "4b", 0.5, 0.5, 0.5]], "relaxed_in": "r²SCAN", "starting_structure": "a measured one from the Crystallography Open Database"}, "ground_state": {"method": "r²SCAN", "program": "dft", "energy_above_hull_meV_per_atom": 0, "magnetic_order": "none"}, "notes_on_the_results": {"notes": ["The bands have a gap of 4.19 eV, against a gap of 4.20 eV without spin–orbit coupling.", "Within 0.3 eV of their bottom, the conduction bands have minima at X (3 valleys). Valleys with a barrier of under 15 meV between them count as one."]}, "run_times": {"this_property": ["r²SCAN+SOC single point with band energies, 3 runs (2 atoms, 7×7×7 k-mesh): from 5 s (bands at 56 k-points) to 6 s (bands at 88 k-points) on 4 vCPUs, summing to 16 s.", "BoltzTraP2, band interpolation and Boltzmann transport (2 atoms, 4 bands, 141 irreducible k-points): 11 s on 4 vCPUs (Intel Xeon).", "BoltzTraP2, band interpolation and search for valleys (2 atoms, 4 bands, 141 irreducible k-points): 7 s on 4 vCPUs (Intel Xeon).", "Together these used 2.3 vCPU-minutes."]}}